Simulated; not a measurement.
{"formula": "SrBi2O4", "space_group": "I4_1", "property": "piezoelectric response", "method": {"name": "r²SCAN, from the Berry phases and stresses of strained cells, the Born charges and the vibrations at Γ, at 0 K", "program": "dft", "known_error": "In our tests of r²SCAN on three crystals like wurtzite, d₃₃ was 2 to 20% from the measured one, and a soft crystal's coefficients, or those whose electrons' and atoms' parts largely cancel, can be much further off."}, "notes": ["The coefficients are the independent ones of one domain, in Voigt's notation, with x along a and y in the plane of a and b. e is for a held strain, and d for a free crystal. Both change sign in the inverted crystal.", "The values leave out spin–orbit coupling.", "The remaining notes are on the crystal's structure and ground state.", "With spin–orbit coupling a gap in r²SCAN is usually too narrow, so it needn't be nearer the real one than the gap without."], "caution": "The crystal's structure or ground state is in some doubt; see the notes after the results.", "values": {"largest_longitudinal_e_C_per_m2": 0.9, "largest_longitudinal_d_pC_per_N": 11.7, "largest_shear_d_pC_per_N": 42.1, "size_of_hydrostatic_d_pC_per_N": 4.3, "largest_longitudinal_g_mV_m_per_N": 75.2, "largest_thickness_coupling_k2_percent": 5.1, "largest_shear_thickness_coupling_k2_percent": 2.7, "largest_clamped_film_e31f_C_per_m2": 0.54, "largest_harvesting_figure_GPa": 1.7, "e_C_per_m2": {"e14": 0.41, "e15": 0.03, "e31": -0.13, "e33": -0.9}, "d_pC_per_N": {"d14": 42.1, "d15": 3.6, "d31": 3.7, "d33": -11.7}, "elastic_constants_GPa": {"C11": 70.7, "C12": 32.2, "C13": 43.9, "C33": 105, "C44": 9.7, "C66": 26.7, "C16": -6.0}}, "structure": {"cell": {"a": 6.901, "c": 11.013}, "sites": [["Sr", "4a", 0, 0, 0], ["Bi", "8b", 0.0454, 0.2527, 0.621], ["O", "8b", -0.0065, 0.295, 0.862], ["O", "8b", 0.142, 0.3278, 0.4376]], "relaxed_in": "r²SCAN", "starting_structure": "a calculated one from the Alexandria database"}, "ground_state": {"method": "r²SCAN", "program": "dft", "energy_above_hull_meV_per_atom": 113, "magnetic_order": "none"}, "notes_on_the_results": {"notes": ["The longitudinal e is largest in size along c, at −0.90 C/m². Of that, +0.01 comes from the electrons with the atoms held, and −0.91 from the atoms' shifts, to which the vibration at 360 cm⁻¹ (97% O, by kinetic energy) gives −0.49.", "A plate's most nearly longitudinal thickness vibration has a coupling k² of up to 5.1%, with the plate's normal along c. Along it, the static permittivity with the cell held is 16.4, and the stiffness against stretching is 105 GPa. A shear thickness vibration's k² is up to 2.7%, with the normal along (x, y, z) = (0.67, 0.00, 0.74). Its motion is along (x, y, z) = (0.40, 0.89, −0.22), with an e of 0.27 C/m² in size and a stiffness at zero field of 16.1 GPa. The static permittivity along that normal is 18.0.", "In a film that its substrate holds in the plane, the transverse coefficient e₃₁,f, which is the charge on its faces for a stretch in the plane, is up to 0.54 C/m² in size, with the film's normal along (x, y, z) = (0.13, 0.95, 0.28). With that normal, e₃₁,f is −0.54 C/m² for a stretch along (x, y, z) = (0.60, −0.30, 0.74), against +0.26 for one across that. Of the −0.54, −0.09 comes from the electrons with the atoms held, and −0.45 from the atoms' shifts, to which the vibration at 131 cm⁻¹ (46% O, 33% Sr and 21% Bi, by kinetic energy) gives −0.39. The harvesting figure e₃₁,f²/ε is up to 1.7 GPa, with the normal along (x, y, z) = (0.12, 0.95, 0.29), where the film's relative permittivity is 19.6.", "In size, the largest longitudinal d is 11.7 pC/N, along c. The largest voltage coefficient g of a plate with electrodes on its faces, which is d over the free crystal's permittivity, both along its normal, is 75.2 mV m/N, along c. The largest shear coefficient of any cut is 42.1 pC/N in size, with the field along any direction normal to c, and the shear in the plane normal to the field. The hydrostatic coefficient, which is the polarisation that an equal pressure on all sides gives, is 4.3 pC/N in size. For a field along the polar axis, in whichever sense gives the larger result, the least of the three principal strain coefficients is −3.7 pC/N.", "The remaining notes are on the crystal's structure and ground state.", "The crystal's relaxation moved far from the starting structure.", "The crystal lies 113 meV per atom above another structure of this formula, one from the Materials Project in space group C2/m.", "Without spin–orbit coupling, a wide gap in r²SCAN of an oxide of Bi is typically within about 10% of the measured edge of absorption."]}, "run_times": {"this_property": ["r²SCAN DFPT Γ-point phonons, permittivity and Born charges with their ground state (14 atoms, 4×4×4 k-mesh, further k-points of its own for the field's response): 41 s on 16 vCPUs (AMD EPYC).", "r²SCAN single point with Berry-phase polarisation, 5 runs (14 atoms, 4×4×4 k-mesh): 21 to 43 s each on 4 vCPUs (Intel Xeon), summing to 2.7 min.", "Together these used 22 vCPU-minutes."]}}